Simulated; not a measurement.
{"formula": "Sm", "space_group": "R-3m", "property": "relaxed structure and ground state", "method": {"name": "B3LYP", "program": "our DFT code", "in_general": "The crystal is relaxed with density functional theory in our DFT code, a plane-wave PAW code, using B3LYP, a hybrid functional that was fitted to molecules, with a fifth of exact exchange, with spin. DFT starts from a learned potential's guess (PET-MAD or PET-OMat) where that lies near the starting structure, and from the starting structure too where the guess goes far. A few collinear magnetic orders are tried wherever a moment survives, and the relaxation keeps the starting symmetry unless such an order lowers it. All this is at 0 K, for perfectly ordered crystals, without zero-point energy, spin–orbit coupling, a Hubbard U or long-range dispersion forces. Here r²SCAN relaxes each crystal first and searches its magnetic orders. B3LYP then relaxes it again on a coarser k-mesh, and its energy is corrected to the usual mesh by the change that r²SCAN shows between the two. In HSE06, where we tested it, that leaves an error of about 2 meV per atom in an insulator, and up to 20 in a metal. Where both functionals give a crystal no moments and a gap of over 0.15 eV, and r²SCAN shows that the coarser mesh displaces its structure, that is corrected in the same way.", "caveats": ["Holding 4f in the core can leave false steps in formation energy against La and Lu, which keep it in the valence. We haven't measured them in B3LYP. A frozen 4f shell overstates the lanthanides' contraction. In our r²SCAN tests against measured cells, insulators' volumes were typically 2% too large with Pr or Nd and 1 to 2% too small with Dy to Tm, against 0.5% too large with Y, La or Lu.", "Our PAW files hold the 4f electrons of Sm in the core, as those of a trivalent ion, so its 4f moments and levels are left out unless a method treats that shell by name."]}, "notes": ["Sm is calculated as trivalent, with its 4f electrons held in the core, so their moment and levels are left out. Its PAW file is pslibrary's, regenerated by Quantum ESPRESSO 7.5's atomic code with an added f projector that was set by agreement with VASP.", "Holding 4f in the core can leave false steps in formation energy against La and Lu, which keep it in the valence. We haven't measured them in B3LYP. A frozen 4f shell overstates the lanthanides' contraction. In our r²SCAN tests against measured cells, insulators' volumes were typically 2% too large with Pr or Nd and 1 to 2% too small with Dy to Tm, against 0.5% too large with Y, La or Lu.", "B3LYP began from r²SCAN's result, and ran on a coarser k-mesh. Its energy is corrected to the usual mesh by the change that r²SCAN shows between the two, which in a metal leaves it uncertain by 5 to 20 meV per atom."], "structure": {"cell": {"a": 3.719, "c": 26.628}, "sites": [["Sm", "3a", 0, 0, 0], ["Sm", "6c", 0, 0, 0.2223]], "relaxed_in": "B3LYP", "starting_structure": "a measured one from the Crystallography Open Database", "before_relaxation": {"space_group": "R-3m", "cell": {"a": 3.621, "c": 26.249}, "sites": [["Sm", "3a", 0, 0, 0], ["Sm", "6c", 0, 0, 0.2222]]}}, "values": {"volume_Å3_per_atom": 35.43, "density_g_per_cm3": 7.05, "formation_energy_eV_per_atom": 0.0, "band_gap_eV": 0.0, "magnetic_order_without_4f_moments": "none"}, "measured": ["Measured at an unlisted temperature: a = 3.621 Å and c = 26.249 Å (Daane et al., Acta Crystallographica, 1954; COD 9014498). The relaxed volume is 7.0% larger. In the measured cell, the relaxed fractional coordinates put every atom within 0.01 Å of its measured place."], "notes_on_the_results": {"notes": ["Relaxed Sm: space group R-3m, 3 atoms in the primitive cell, 35.43 Å³ per atom, 7.05 g/cm³", "Neighbours: Sm1 has 12 Sm (6 at 3.65 and 6 at 3.72 Å) [cuboctahedron]. Sm2 has 12 Sm (3 at 3.65, 3 at 3.66 and 6 at 3.72 Å) [anticuboctahedron].", "Formation energy: 0.000 eV per atom, from rhombohedral Sm (space group R-3m).", "Magnetism: no moments. Sm's 4f moment is left out, since its 4f electrons are held in the core. r²SCAN gives moments, which didn't survive in B3LYP. Weak ones can be lost as a run starts, so that isn't certain.", "r²SCAN had relaxed the crystal to 34.46 Å³ per atom.", "Band gap (B3LYP): none, so it is a metal."]}, "run_times": {"this_calculation": ["Our DFT code, r²SCAN single point, 10 runs: from 4 s (3 atoms, 432 k-points) to 40 s (6 atoms, 196 k-points, spin-polarised, light settings) on 4 vCPUs, summing to 2.6 min.", "Our DFT code, r²SCAN relaxation, 3 runs (3 atoms, 432 k-points, spin-polarised): from 22 s to 68 s (both of those: 5 steps) on 4 vCPUs, summing to 1.9 min.", "Our DFT code, r²SCAN relaxation, 2 runs (3 atoms, 2,700 k-points, 4 steps): 8 s and 57 s (spin-polarised) on 16 vCPUs.", "Our DFT code, B3LYP single point, 3 runs (3 atoms, 432 k-points): from 69 s to 5.2 min (spin-polarised) on 16 vCPUs, summing to 9.8 min.", "Our DFT code, B3LYP relaxation (3 atoms, 432 k-points, 3 steps): 3.0 min on 16 vCPUs (AMD EPYC).", "Together these used 4.0 vCPU-hours."]}}